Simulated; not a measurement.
{"formula": "Nb3Pb", "space_group": "Pm-3n", "property": "a structure, formation energy and energy above competing phases from up to four learned potentials", "method": {"name": "a look by learned potentials, starting from the crystal as relaxed in r²SCAN", "program": "UPET 0.3.1; MACE 0.3.16; ASE 3.30", "run_in": "the learned potential PET-OMATPES", "as_run": ["Learned potentials relaxed the crystal again, with its symmetry kept, so the structure and all values here come from their relaxations and not from DFT's. They give no moments and no gap. This is PET-OMATPES's structure."], "in_general": "Up to four learned potentials, and not DFT, relax the crystal, its elements and its likeliest competing phases: PET-MAD 1.6 and PET-OMATPES, which learned r²SCAN, and PET-OMat and MACE-MPA-0, which learned PBE. The first that suits it gives the values. None has dispersion or tells magnetic orders apart. For nine in ten dense, nonmagnetic crystals, volume was within 1% of r²SCAN's, and energy above competing phases within 25 meV per atom. ASE relaxes each structure, and our own scripts compare their energies. A gas is taken as a solid, with a fixed correction to r²SCAN's gas in the potentials that learned that functional."}, "notes": ["potential | learned from | space group | volume (Å³ per atom) | formation energy (eV per atom) | height above the lowest mixture (meV per atom)", "Fixed settings of the potentials' relaxations of a crystal and its competing phases, unless a run says otherwise: BFGS moves the atoms and the cell together, in steps of up to 0.15 Å, until the forces are under 0.003 eV/Å or ten energies in a row lie within 0.04 meV per atom. It stops after 300 steps, or fewer in a cell of over 20 atoms, and has then settled only if its energy moved by under 2 meV per atom in the last fifth of those steps."], "caution": "Some of these results are doubtful; see the notes after them.", "structure": {"cell": {"a": 5.352}, "sites": [["Nb", "6c", 0.25, 0, 0.5], ["Pb", "2a", 0, 0, 0]], "relaxed_in": "r²SCAN", "starting_structure": "a measured one from the Crystallography Open Database"}, "values": {"volume_in_a_learned_potential_at_its_own_relaxed_structure_in_Å³_per_atom": 19.33, "formation_energy_in_a_learned_potential_at_its_own_relaxed_structures_in_eV_per_atom": 0.036, "energy_above_competing_phases_in_a_learned_potential_at_its_own_relaxed_structures_in_meV_per_atom": 36}, "notes_on_the_results": {"notes": ["Learned potentials relaxed the crystal again, with its symmetry kept, so the structure and all values here come from their relaxations and not from DFT's. They give no moments and no gap. This is PET-OMATPES's structure.", "Relaxed Nb₃Pb: space group Pm-3n, 8 atoms in the primitive cell, 19.33 Å³ per atom, 10.44 g/cm³", "{\"group\": \"Pm-3n\", \"cell\": {\"a\": 5.368}, \"sites\": [[\"Nb\", \"6c\", 0.25, 0, 0.5], [\"Pb\", \"2a\", 0, 0, 0]]}", "Neighbours: Nb has 10 Nb (2 at 2.68 and 8 at 3.29 Å) and 4 Pb at 3.00 Å. Pb has 12 Nb at 3.00 Å [icosahedron].", "PET-OMATPES | r²SCAN | Pm-3n | 19.33 | 0.036 | 36", "PET-OMat | PBE | Pm-3n | 19.51 | 0.106 | 106", "MACE-MPA-0 | PBE | Pm-3n | 19.35 | 0.078 | 78", "Each potential's energies are on its own scale. It relaxed the elements too, and the listed phases that were likeliest to compete: 4 compounds of other formulas. In PET-OMATPES the energy above these competing phases is 36 meV per atom, which is the height above the mixture.", "PET-MAD is left out, since it learned from calculations without spin. Given the above, the following numbers count as no result, and can be far off. PET-MAD gave a volume of 19.26 Å³ per atom, a formation energy of 0.016 eV per atom and a height of 19 meV per atom above the lowest mixture.", "In PET-OMATPES, PET-OMat and MACE-MPA-0, the lowest mixture is 75% elemental Nb (space group Im-3m) and 25% elemental Pb (space group Fm-3m), by atoms. In PET-MAD, it is 80% Nb₁₅Pb (from our own calculations, space group P2/m) and 20% elemental Pb (space group Fm-3m), by atoms.", "Relaxing the crystal took 2 steps in PET-OMATPES (from PET-MAD's result), 3 steps in PET-OMat and 2 steps in MACE-MPA-0."]}, "run_times": {"this_calculation": ["The learned potentials MACE-MPA-0, PET-MAD, PET-OMat and PET-OMATPES, relaxation in each, 9 runs: from 20 s (8 atoms) to 37 s (16 atoms) on 4 vCPUs (AMD EPYC), summing to 4.2 min."]}}